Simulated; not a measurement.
{"formula": "MnSnSb2O8", "space_group": "Cmmm", "property": "surface energy and work function", "of": {"face": "(0 1 0)", "termination": "2 O, with MnSnSb2O4 at 1.29 Å beneath it as cut"}, "method": {"name": "r²SCAN on a slab", "program": "dft", "known_error": "In our r²SCAN tests on four faces of Fe and Ni, work functions were 0.25 to 1.0 eV too low, and Fe's mean surface energy matched measurement; other magnets' are untested."}, "notes": ["The slab was started in the crystal's magnetic order, and no other was tried at the face.", "The surface stress is rough: in our test on one face of a metal, it went from 0.8 to 1.9 N/m with the mesh and the thickness.", "The moments are sizes, for each element's outermost atoms, however deep those lie. Each is within a sphere whose radius is about 0.4 of its atom's shortest bond, so a change in that bond at the face changes the value by that alone.", "The cut breaks 4.8 Mn–O (2.15 Å) and 4.8 Sn–O (2.13 Å) bonds per nm², for the two new faces together.", "The slab's atoms weren't shaken in DFT, so any distortion that orders the orbitals at the face may have been missed. In our tests with a U on six faces whose ions have a choice of orbitals, shaking lowered two surface energies, by 12 and 23%.", "The slab is bare and stoichiometric. A learned potential (PET-OMat) chose its cut and starting positions, from which r²SCAN relaxed it. A reconstruction may have been missed, and no other thickness was tried.", "The values leave out spin–orbit coupling.", "The remaining notes are on the crystal's structure and ground state.", "Without a U, r²SCAN can turn an insulating oxide or halide with moments into a metal.", "r²SCAN can give a metal moments that are too large, or that the real one lacks, and can choose the wrong order."], "caution": "Some of these results are doubtful; see the notes after them.", "structure": {"cell": {"a": 6.581, "b": 6.856, "c": 6.318}, "sites": [["Mn", "2a", 0, 0, 0], ["Sn", "2d", 0, 0, 0.5], ["Sb", "4l", 0, 0.5, 0.2463], ["O", "4i", 0, 0.3141, 0], ["O", "4j", 0, 0.3108, 0.5], ["O", "8o", 0.2023, 0, 0.2564]], "relaxed_in": "r²SCAN", "starting_structure": "a calculated one from the Alexandria database", "slab": {"atoms": 72, "thickness_A": 10.3, "surface_cell": {"a": 6.32, "b": 13.16, "gamma": 90.0}}}, "values": {"surface_energy_J_per_m2": 0.69, "work_function_eV": 5.54, "tensile_surface_stress_averaged_over_directions_N_per_m": 1.6, "outer_atoms_move_out_from_slab_middle_A": {"O": 0.02}, "moment_within_spheres_of_topmost_atoms_μB": {"Mn": 4.03}, "their_moment_within_spheres_in_the_crystal_μB": {"Mn": 4.06}}, "ground_state": {"method": "r²SCAN", "program": "dft", "energy_above_hull_meV_per_atom": 28, "magnetic_order": "antiferromagnetic"}, "notes_on_the_results": {"notes": ["In r²SCAN+U (U = 1.7 eV on Mn) the crystal is a metal. Here it's relaxed and cut without the U, which our slabs keep only for closed shells, or for magnets with a clear gap. The slab's d or f electrons may still have settled in other orbitals than the crystal's, which isn't checked directly."]}, "run_times": {"this_property": ["The learned potential PET-OMat, first guess at the structure, which DFT may not use (24 atoms): 9 s on 4 vCPUs (AMD EPYC).", "The learned potential PET-OMat, screening and relaxations of candidate slabs, 4 runs: from 1.8 min (at most 96 atoms, 1 face) to 5.2 min (at most 96 atoms, 10 faces) on 16 vCPUs (AMD EPYC), summing to 13 min.", "r²SCAN relaxation in a fixed cell, 5 runs (spin-polarised, cell with vacuum): from 2.0 min (48 atoms, 32 k-points, 5 steps) to 6.5 min (48 atoms, 32 k-points, 13 steps) on 16 vCPUs (AMD EPYC), summing to 16 min.", "r²SCAN single point, 8 runs (spin-polarised): from 51 s (24 atoms, 792 k-points) to 3.6 min (48 atoms, 72 k-points, cell with vacuum) on 16 vCPUs (AMD EPYC), summing to 18 min.", "Together these used 12 vCPU-hours.", "These runs were for 5 cuts of its faces together."]}}